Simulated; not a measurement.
{"formula": "Ba3Pb2Cl10", "space_group": "R-3m", "property": "effective masses", "method": {"name": "r²SCAN+rVV10 without spin–orbit coupling or phonons, as the bare bands' conductivity masses, averaged over each edge's carriers at 300 K", "program": "The DFT code and BoltzTraP2 26.3.1"}, "notes": ["A carrier's mass is the harmonic mean over directions.", "The distance to the next band is the least at one k-point, among the states within 0.1 eV of the edge.", "Spin–orbit coupling on its heavy atoms can change the masses markedly.", "Values are capped at 50 mₑ. A heavier mass is only rough, and the interpolation's noise can make it far too light.", "Coordinates of k are in the reciprocal axes of the conventional cell.", "The remaining notes are on the crystal's structure and ground state.", "Without spin–orbit coupling, the gap in r²SCAN+rVV10 of a halide of Tl or Pb is typically about 10% too narrow.", "With spin–orbit coupling a gap in r²SCAN+rVV10 is usually too narrow, so it needn't be nearer the real one than the gap without."], "caution": "Some of these results are doubtful; see the notes after them.", "structure": {"cell": {"a": 5.076, "c": 61.628}, "sites": [["Ba", "3a", 0, 0, 0], ["Ba", "6c", 0, 0, 0.4028], ["Pb", "6c", 0, 0, 0.1978], ["Cl", "6c", 0, 0, 0.0516], ["Cl", "6c", 0, 0, 0.1502], ["Cl", "6c", 0, 0, 0.2462], ["Cl", "6c", 0, 0, 0.3512], ["Cl", "6c", 0, 0, 0.4542]], "relaxed_in": "r²SCAN+rVV10", "starting_structure": "a calculated one, made by putting other elements into a structure from the Materials Project or the Crystallography Open Database and relaxing it with the learned potential PET-OMat"}, "values": {"electron_mass_mₑ": 1.3, "electron_masses_by_direction_mₑ": {"in the ab plane": 0.86, "along c": "over 50"}, "electron_density_of_states_mass_mₑ": 4.9, "effective_density_of_conduction_states_at_300_K_per_cm3": 2.7e+20, "conduction_bottom_at": "near k = (0.25, 0, 1.5)", "distance_to_the_next_conduction_band_eV": 0.16, "hole_mass_mₑ": 3.1, "hole_masses_by_direction_mₑ": {"in the ab plane": 2.1, "along c": "over 50"}, "hole_density_of_states_mass_mₑ": 5.4, "effective_density_of_valence_states_at_300_K_per_cm3": 3.2e+20, "valence_top_at": "zone-boundary point k = (0.5, 0, 0.5)", "distance_to_the_next_valence_band_eV": 0.2}, "ground_state": {"method": "r²SCAN+rVV10", "program": "dft", "energy_above_hull_meV_per_atom": 27, "magnetic_order": "none"}, "notes_on_the_results": {"notes": ["Electrons, whose edge lies at a point near k = (0.25, 0, 1.5): 0.86 mₑ in the ab plane and 2500 along c, with a harmonic mean of 1.28. Their density-of-states mass, with all bands and valleys, is 4.89 mₑ. At the edge's own wavevector, the next band lies 0.62 eV higher. Among the states within 0.1 eV of the edge, that vertical distance falls to about 0.16 eV.", "Holes, whose edge lies at the zone-boundary point k = (0.5, 0, 0.5): 2.09 mₑ in the ab plane and over 13000 along c, with a harmonic mean of 3.13. Their density-of-states mass, with all bands and valleys, is 5.43 mₑ. At the edge's own wavevector, the next band lies 0.31 eV lower. Among the states within 0.1 eV of the edge, that vertical distance falls to about 0.20 eV."], "on_the_method": {"known_error": "We have no test on bands as narrow as its holes', whose masses depend strongly on the functional, and whose real carriers often hop as small polarons."}}, "run_times": {"this_property": ["r²SCAN+rVV10 single point with band energies, 5 runs (15 atoms, 25 k-points): from 5 s (bands at 20 k-points) to 28 s (bands at 320 k-points) on 16 vCPUs (AMD EPYC), summing to 80 s.", "r²SCAN+rVV10 single point with band energies (15 atoms, 25 k-points, bands at 1 k-point): 5 s on 4 vCPUs (AMD EPYC).", "BoltzTraP2, band interpolation and Boltzmann transport (15 atoms, 8 bands, 363 irreducible k-points): 4 s on 4 vCPUs (AMD EPYC).", "Together these used 22 vCPU-minutes."]}}